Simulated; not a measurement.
{"formula": "HgZnS2", "space_group": "Cm", "property": "phonon spectrum", "method": {"name": "harmonic phonons by finite displacements in r²SCAN", "program": "The DFT code for the forces and phonopy 4.13 for the interpolation, with our own scripts for the force constants and sums", "known_error": "In our tests of r²SCAN on insulators without moments, the highest optical frequency at Γ, without any longitudinal shift, was typically 1.3% from the measured one (91 crystals) and the entropy at 298 K 1.2% (62), with nine in ten within about 6 and 4%, but one soft polar mode was 30% too low."}, "notes": ["The force constants are from frozen waves at 6 distinct wavevectors, on a superlattice that is at least 7 Å across.", "The LO–TO splitting is from Born charges and ε∞ found by perturbation theory with r²SCAN.", "The optical frequencies at Γ are without the shift of the longitudinal modes.", "The sums over the modes are given whether or not the crystal survives to each temperature, and leave out anharmonicity and thermal expansion.", "An instability between the calculated wavevectors could be missed, as could a weak one to a uniform strain.", "The Debye temperature is that of a Debye spectrum with the same mean frequency, and can lie far from the usual one, which rests on the sound waves.", "The dispersion's lines are in the reciprocal axes of the conventional cell, and run from Γ up to the wave that doubles the primitive cell. A point with * is interpolated, which is least sure for the lowest branches, and can make a real mode imaginary. At ζ = 0 the longitudinal modes have their shift for that direction. On a superlattice under 10 Å across, a low mode with * can be off by half or more, as one was in our test of HfVGe. Here the interpolation may well make the lowest modes too soft.", "Wavevectors q are in the reciprocal axes of the conventional cell.", "The values leave out spin–orbit coupling."], "caution": "Some of these results are doubtful; see the notes after them.", "values": {"has_imaginary_modes": false, "highest_frequency_cm-1": 328, "optical_frequencies_at_gamma_cm-1": [22, 34, 43, 54, 65, 73, 121, 144, 167, 202, 217, 224, 233, 249, 272, 272, 278, 289, 309, 315, 322], "highest_longitudinal_frequency_at_gamma_cm-1": 328, "frequencies_at_zone_boundary_cm-1": {"q = (1, 0, 0)": [21, 23, 28, 31, 41, 49, 56, 65, 108, 111, 147, 161, 205, 219, 239, 240, 252, 265, 273, 284, 296, 311, 313, 326], "q = (0, 0, 1/2)": [24, 26, 30, 39, 59, 59, 74, 75, 78, 113, 139, 161, 211, 222, 227, 260, 267, 269, 277, 290, 298, 307, 316, 322], "q = (1, 0, 1/2)": [24, 25, 33, 40, 57, 57, 64, 74, 110, 117, 142, 154, 208, 228, 241, 248, 266, 274, 277, 278, 297, 308, 310, 322], "q = (1/2, 1/2, 1/2)": [26, 30, 32, 39, 48, 55, 87, 91, 125, 147, 163, 174, 234, 247, 259, 262, 267, 281, 285, 294, 303, 307, 309, 313], "q = (1/2, 1/2, 0)": [28, 33, 42, 49, 54, 64, 90, 94, 123, 145, 157, 169, 236, 254, 267, 270, 273, 282, 288, 297, 301, 307, 309, 309]}, "dispersion_cm-1": {"(ζ, 0, 0)": {"ζ = 0": [0, 0, 0, 22, 35, 43, 54, 70, 73, 121, 145, 167, 202, 224, 233, 245, 270, 272, 273, 278, 295, 312, 318, 326], "ζ = 1/4*": [10, 11, 22, 27, 35, 44, 52, 70, 72, 122, 145, 166, 202, 223, 234, 245, 266, 270, 274, 279, 295, 312, 317, 326], "ζ = 1/2*": [18, 20, 22, 32, 45, 47, 49, 70, 76, 122, 147, 163, 204, 221, 236, 243, 259, 268, 274, 282, 296, 311, 316, 326], "ζ = 3/4*": [21, 22, 26, 31, 42, 50, 52, 67, 93, 119, 147, 162, 205, 220, 238, 241, 253, 266, 274, 283, 296, 311, 314, 326], "ζ = 1": [21, 23, 28, 31, 41, 49, 56, 65, 108, 111, 147, 161, 205, 219, 239, 240, 252, 265, 273, 284, 296, 311, 313, 326]}, "(0, ζ, 0)": {"ζ = 0": [0, 0, 0, 22, 34, 49, 54, 65, 73, 121, 144, 167, 217, 224, 233, 244, 249, 272, 277, 289, 299, 309, 315, 322], "ζ = 1/4*": [24, 31, 36, 44, 49, 56, 70, 103, 104, 127, 145, 163, 224, 245, 250, 262, 265, 267, 283, 294, 300, 305, 312, 316], "ζ = 1/2*": [27, 33, 42, 47, 56, 66, 89, 93, 123, 145, 158, 169, 236, 255, 265, 269, 273, 281, 290, 298, 300, 305, 308, 311], "ζ = 3/4*": [17, 29, 34, 44, 46, 56, 89, 94, 120, 125, 147, 156, 236, 240, 247, 256, 263, 269, 280, 288, 299, 307, 308, 318], "ζ = 1": [21, 23, 28, 31, 41, 49, 56, 65, 108, 111, 147, 161, 205, 219, 239, 240, 252, 265, 273, 284, 296, 311, 313, 326]}, "(0, 0, ζ)": {"ζ = 0": [0, 0, 0, 22, 34, 43, 54, 65, 73, 125, 144, 167, 202, 217, 224, 249, 271, 272, 278, 287, 297, 309, 317, 323], "ζ = 1/8*": [10, 12, 22, 25, 37, 45, 54, 67, 73, 124, 144, 166, 203, 217, 224, 251, 270, 271, 278, 287, 297, 308, 317, 323], "ζ = 1/4*": [20, 20, 23, 40, 47, 50, 57, 71, 74, 120, 142, 164, 206, 219, 226, 257, 267, 269, 277, 289, 297, 308, 317, 323], "ζ = 3/8*": [23, 25, 27, 40, 56, 56, 67, 75, 76, 115, 140, 162, 209, 221, 227, 261, 267, 268, 277, 290, 298, 307, 316, 322], "ζ = 1/2": [24, 26, 30, 39, 59, 59, 74, 75, 78, 113, 139, 161, 211, 222, 227, 260, 267, 269, 277, 290, 298, 307, 316, 322]}}, "density_of_states": {"bin_width_cm-1": 20, "percent_of_modes": [2, 12, 10, 4, 6, 3, 4, 7, 3, 0, 1, 6, 8, 11, 10, 13, 1]}, "mean_frequency_cm-1": 178, "mean_frequency_by_element_cm-1": {"Hg": 57, "Zn": 144, "S": 255}, "debye_temperature_of_the_mean_frequency_K": 341, "widest_gap_cm-1": 28, "branch_groups": [{"branches": 12, "range_cm-1": [0, 174], "kinetic_energy_percent": {"Hg": 48, "Zn": 41, "S": 11}}, {"branches": 12, "range_cm-1": [202, 328], "kinetic_energy_percent": {"S": 89}}], "zero_point_energy_meV_per_atom": 33.0, "vibrational_free_energy_meV_per_atom": {"50 K": 31, "100 K": 25, "200 K": 2, "298 K": -31, "600 K": -176, "1000 K": -427}, "vibrational_entropy_J_per_K_mol_atoms": {"50 K": 7.6, "100 K": 15.6, "200 K": 28.2, "298 K": 37.1, "600 K": 53.8, "1000 K": 66.3}, "isochoric_heat_capacity_J_per_K_mol_atoms": {"50 K": 8.6, "100 K": 14.8, "200 K": 21.1, "298 K": 23.0, "600 K": 24.4, "1000 K": 24.8}, "isochoric_specific_heat_at_298_K_J_per_g_K": 0.279, "mean_on_site_force_constant_N_per_m": {"Hg": 71, "Zn": 101, "S": 131}, "rms_displacement_along_one_axis_at_298_K_Å": null, "rms_displacement_along_one_axis_at_0_K_Å": null, "rms_displacement_by_axis_at_298_K_Å": null}, "structure": {"cell": {"a": 13.21, "b": 3.96, "c": 6.98, "beta": 99.4}, "sites": [["Hg", "2a", 0, 0, 0], ["Hg", "2a", 0.2428, 0, 0.7271], ["Zn", "2a", 0.4916, 0, 0.4785], ["Zn", "2a", 0.7483, 0, 0.2392], ["S", "2a", 0.1968, 0, 0.0686], ["S", "2a", 0.4386, 0, 0.7799], ["S", "2a", 0.6703, 0, 0.5165], ["S", "2a", 0.9279, 0, 0.317]], "relaxed_in": "r²SCAN", "starting_structure": "a calculated one from the Alexandria database"}, "ground_state": {"method": "r²SCAN", "program": "dft", "energy_above_hull_meV_per_atom": 29, "magnetic_order": "none"}, "notes_on_the_results": {"notes": ["No mode is imaginary at the wavevectors that were calculated. Between them the interpolation dips to 12i cm⁻¹ in a few modes, which is probably its own error. Calculated directly at q = (3/8, 1/8, 0), where it gave 11i, the lowest mode is 23 cm⁻¹.", "The zone's boundary is listed only where a wave doubles the cell. The softest mode there has 92% of its kinetic energy on Hg, and moves the atoms mostly along b. Hg moves furthest.", "The displacements are unsettled and may be far off, and the sums at 50 to 200 K are less sure than the rest, since they rest on the longest waves, which the interpolation makes too soft.", "The remaining notes are on the crystal's structure and ground state.", "Without spin–orbit coupling, a narrow gap in r²SCAN of a compound of Sb, Te, Hg or Tl can be too wide as well as too narrow."]}, "run_times": {"this_property": ["r²SCAN single point, 156 runs: from 11 s (8 atoms, 336 k-points) to 3.4 min (64 atoms, 50 k-points) on 16 vCPUs (AMD EPYC), summing to 2.1 h.", "r²SCAN DFPT permittivity and Born charges with their ground state (8 atoms, 128 k-points, further k-points of its own for the field's response): 41 s on 16 vCPUs (AMD EPYC).", "phonopy, phonon spectrum and thermal properties from given force constants (8 atoms): 2 s on 4 vCPUs (Intel Xeon).", "phonopy, phonon density of states from given force constants (8 atoms): 2 s on 4 vCPUs (Intel Xeon).", "phonopy, phonon dispersion from given force constants (8 atoms): 1 s on 4 vCPUs (Intel Xeon).", "Together these used 33 vCPU-hours."]}}